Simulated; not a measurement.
{"series": "Ga in place of As at the dislocations of BAs", "what_changes": "the dislocation", "about": "These values are gathered from the members' own records, and the series may have further members that aren't given here. A pair of members is compared in the methods that have both. The methods disagree on it if two put it in opposite orders, each by more than any stated margin, and it's otherwise too close to tell if one is within that margin. Signs are counted likewise. A percentage is null where the mean size is within the margin. Agreement between methods doesn't show that they're right.", "quantities": [{"quantity": "the binding energy at the best place found, with the Fermi level at mid-gap unless a note says otherwise, in eV (positive for attraction)", "methods_and_checks": ["Plane-wave PAW DFT, on periodic arrays of dislocations 1 to 4 nm apart. r²SCAN relaxed the structures, and the other methods are single points. This kind of calculation missed its small check against measurements. In Si, r²SCAN binds neutral O 44% and neutral B 90% more strongly than measured, and neutral Au 53% more weakly, though measurements average over sites. A weaker check of sites, mostly against images of nitride alloys, passed with 9 of 10: in eight cases in GaN, AlN and diamond (four from one experiment) r²SCAN puts the solute on the observed side of the core, as its size alone would, and in GaN it picks the dislocation that gathers more Al, but not the one that gathers more Mg. Binding energies in other hosts, and the charge levels, are unchecked."], "members": [{"member": "90° Shockley partial (As core; double period)", "note": "Its charge is −1 at the core and 0 in the perfect crystal. Its Fermi level is 15% of the way up the gap. The guest has left its site and is bonded to As, as when it changes places with a neighbour, both at the core and in the perfect crystal. Its record lists doubts.", "r²SCAN": 1.97, "HSE06": 1.91, "dielectric-dependent r²SCAN hybrid": 1.96}, {"member": "90° Shockley partial (B core; double period)", "note": "Its charge is 0 at the core and −1 in the perfect crystal. The guest has left its site and is bonded to As, as when it changes places with a neighbour, both at the core and in the perfect crystal. In r²SCAN the clean cell would itself take up charge at that Fermi level, so the neutral line isn't the true reference there. Its record lists other doubts.", "r²SCAN": 0.62, "HSE06": 0.74, "dielectric-dependent r²SCAN hybrid": 0.63}, {"member": "30° Shockley partial (As core)", "note": "Its charge is −2 at the core and −1 in the perfect crystal. The guest has left its site and is bonded to As, as when it changes places with a neighbour, both at the core and in the perfect crystal. In r²SCAN the clean cell would itself take up charge at that Fermi level, so the neutral line isn't the true reference there. Its record lists other doubts.", "r²SCAN": 1.78, "HSE06": 1.86, "dielectric-dependent r²SCAN hybrid": 1.86}, {"member": "30° Shockley partial (B core)", "note": "Its charge is 0 at the core and −1 in the perfect crystal. The guest has left its site and is bonded to As, as when it changes places with a neighbour, both at the core and in the perfect crystal. In r²SCAN the clean cell would itself take up charge at that Fermi level, so the neutral line isn't the true reference there.", "r²SCAN": 0.67, "HSE06": 0.84, "dielectric-dependent r²SCAN hybrid": 0.74}], "agreement": {"margin": 0.03, "all methods": {"on_each_member's_sign": {"agree": 4, "disagree": 0}, "on_each_pair's_order": {"agree": 6, "disagree": 0}}, "HSE06 against r²SCAN": {"on_each_member's_sign": {"agree": 4, "disagree": 0}, "on_each_pair's_order": {"agree": 6, "disagree": 0}, "mean_difference": 0.0775, "mean_absolute_difference_as_percent_of_the_mean_size": 8.5, "mean_absolute_difference_in_changes_between_members_as_percent_of_their_mean_size": 14.1}, "dielectric-dependent r²SCAN hybrid against r²SCAN": {"on_each_member's_sign": {"agree": 4, "disagree": 0}, "on_each_pair's_order": {"agree": 6, "disagree": 0}, "mean_difference": 0.0375, "mean_absolute_difference_as_percent_of_the_mean_size": 3.4, "mean_absolute_difference_in_changes_between_members_as_percent_of_their_mean_size": 6.4}}}]}